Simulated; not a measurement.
{"formula": "Fr2PdF4", "space_group": "P4/mmm", "property": "band gap", "method": {"name": "HSE06, without phonons or spin–orbit coupling, but for the values that name the coupling", "program": "dft", "known_error": "We have no test on such crystals, and in our tests on nine compounds of Pd, Pt or Ir without moments, none an oxide, fluoride or chloride, HSE06 missed the measured gap by 0.3 eV on average, either way."}, "notes": ["If this gap lies between the filled and the empty d levels of Pd, excitations within that shell can absorb light far below it.", "The change that spin–orbit coupling makes to the gap is from HSE06 made self-consistent with it.", "The remaining notes are on the crystal's structure and ground state.", "Nearly all the compounds of Fr from which the hull is built are copies of like elements' compounds, so a missing competing phase is likelier than usual."], "values": {"band_gap_eV": 4.16, "gap_type": "direct", "valence_top_at": "A", "conduction_bottom_at": "A", "least_direct_gap_eV": 4.16, "band_gap_with_spin_orbit_eV": 4.11, "least_direct_gap_with_spin_orbit_eV": 4.11}, "structure": {"cell": {"a": 6.668, "c": 4.125}, "sites": [["Fr", "2e", 0, 0.5, 0.5], ["Pd", "1a", 0, 0, 0], ["F", "4j", 0.2093, 0.2093, 0]], "relaxed_in": "r²SCAN", "starting_structure": "a guess, made by putting other elements into another crystal's structure, with its cell estimated from like compounds, by learned potentials and a fit to DFT's volumes"}, "ground_state": {"method": "r²SCAN", "program": "dft", "energy_above_hull_meV_per_atom": 0, "band_gap_eV": 2.39, "band_gap_with_spin_orbit_eV": 2.32, "magnetic_order": "none"}, "run_times": {"this_property": ["HSE06 single point with band energies, 2 runs (7 atoms): 9 s (36 k-points, bands at 2 k-points) and 10 s (54 k-points, bands at 4 k-points) on 16 vCPUs (AMD EPYC).", "HSE06+SOC single point with band energies (7 atoms, 36 k-points, bands at 2 k-points): 3.3 min on 32 vCPUs (AMD EPYC).", "Together these used 1.9 vCPU-hours."]}}